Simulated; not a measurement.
{"formula": "Ba2VOF6", "space_group": "Cc", "property": "band gap and magnetic moments under pressure", "method": {"name": "r²SCAN+U (U = 1 eV on V), from cells of slightly less and more volume with the shape and atoms relaxed, at 0 K", "program": "dft", "known_error": "In our tests of r²SCAN on nine mostly stiff crystals without moments, the gap's dE/d ln V was on average 1.0 eV from the measured one and its dE/dP 7 meV per GPa, though a soft crystal's error per GPa can be many times that, and those tests say nothing of a magnet's slopes."}, "notes": ["The remaining notes are on the crystal's structure and ground state.", "In our tests on five chlorides and bromides, the gap in r²SCAN with a U was up to 1.5 eV too narrow. We have tested no fluoride, whose gap may be several eV too narrow.", "r²SCAN+U can choose the wrong magnetic order, or give one to a crystal that really has none.", "A U can give moments to a compound with one d electron that really has none, as it does the metal SrVO₃, and VO₂, whose ions really pair."], "caution": "The crystal's structure or ground state is in some doubt; see the notes after the results.", "structure": {"cell": {"a": 11.385, "b": 9.262, "c": 7.188, "beta": 126.37}, "sites": [["Ba", "4a", 0, 0.1222, 0], ["Ba", "4a", 0.1999, 0.3298, 0.657], ["V", "4a", 0.373, 0.0089, 0.5729], ["O", "4a", 0.3693, 0.0583, 0.7896], ["F", "4a", 0.0551, 0.4092, 0.173], ["F", "4a", 0.1864, 0.0867, 0.8867], ["F", "4a", 0.2799, 0.1827, 0.3917], ["F", "4a", 0.3153, 0.46, 0.0501], ["F", "4a", 0.4699, 0.1702, 0.1962], ["F", "4a", 0.4997, 0.3513, 0.8714]], "relaxed_in": "r²SCAN+U (U = 1 eV on V)", "starting_structure": "a guess, made by putting other elements into another crystal's structure, and relaxing or resizing it with learned potentials"}, "values": {"gap_slope_with_pressure_meV_per_GPa": -21.4, "gap_slope_with_log_volume_eV": 1.33, "least_direct_gap_slope_with_log_volume_eV": 1.28, "log_moment_slope_with_log_volume": 0.15, "hydrostatic_bulk_modulus_GPa": 62.4}, "ground_state": {"method": "r²SCAN+U", "program": "dft", "energy_above_hull_meV_per_atom": 0, "band_gap_eV": 1.75, "magnetic_order": "ferromagnetic", "kind_of_order_is_decided_in_this_method": false}, "notes_on_the_results": {"notes": ["With 2% less and more volume (steps of 0.02 in ln V), and the shape and atoms relaxed, in the same magnetic order, the pressure changes by +1.32 and −1.18 GPa, which is a bulk modulus of 62.4 GPa. Each 1% of volume changes a by 0.38%, b by 0.31% and c by 0.25%, and the angles too.", "The r²SCAN+U gap changes by −27 meV when squeezed and by +27 meV when stretched, so dE/d ln V is 1.33 eV and dE/dP is −21.4 meV per GPa.", "The least direct gap changes by −26 meV when squeezed and by +26 meV when stretched, so its dE/d ln V is 1.28 eV and its dE/dP is −20.5 meV per GPa.", "The integral of the spin density's size, which is 0.13 μB per atom, changes by −0.30% when squeezed and by +0.29% when stretched, so d ln m/d ln V is 0.15. The net moment doesn't change.", "The remaining notes are on the crystal's structure and ground state.", "The magnetic order is undecided, since the lowest states are too close to rank with confidence."]}, "run_times": {"this_property": ["r²SCAN+U relaxation in a fixed cell, 7 runs (20 atoms, 140 k-points, spin-polarised): from 45 s (1 step) to 1.9 min (6 steps) on 16 vCPUs (AMD EPYC), summing to 10 min.", "r²SCAN+U single point with band energies, 3 runs (20 atoms, 140 k-points, bands at 48 k-points, spin-polarised): 46 to 51 s each on 16 vCPUs (AMD EPYC), summing to 2.4 min.", "Together these used 3.3 vCPU-hours."]}}